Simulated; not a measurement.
{"formula": "La2MgIn", "space_group": "P4/mmm", "property": "electric field gradients and quadrupole couplings", "method": {"name": "r²SCAN", "program": "dft", "known_error": "In our tests on 74 crystals, none a known magnet or with a U, 83 quadrupole couplings lay typically 10% from the measured ones, but small ones can be far off, and in four salts with nearly degenerate d orbitals Fe's Mössbauer splittings were mostly 1.6 to 3 times too large."}, "notes": ["The gradients are for atoms at rest. Vzz is the tensor's principal value of largest size. A coupling is the size of eQVzz/h, for the isotope's tabulated quadrupole moment Q (Stone, IAEA, INDC(NDS)-0833, 2021).", "Spin–orbit coupling is left out, which can move the gradients at and beside In. In our tests it moved some heavy elements' by next to nothing, and Bi's in Bi₂Se₃ by over half.", "The gradients are those of the magnetic state, whose order, uneven filling of the orbitals or slight distortion can give a site a gradient or an asymmetry that the structure's symmetry forbids. Where it makes a site's atoms differ, the largest is given. An NQR line leaves out the hyperfine field of that order, which would split it."], "caution": "Some of these results are doubtful; see the notes after them.", "structure": {"cell": {"a": 5.531, "c": 4.081}, "sites": [["La", "2e", 0, 0.5, 0.5], ["Mg", "1a", 0, 0, 0], ["In", "1c", 0.5, 0.5, 0]], "relaxed_in": "r²SCAN", "starting_structure": "a calculated one from the Open Quantum Materials Database"}, "values": {"sites": {"La": {"Vzz_1e21_V_per_m2": 6.39, "asymmetry": 0.07, "isotope": "139La", "quadrupole_coupling_size_MHz": 31.9, "highest_NQR_line_MHz": 6.82}, "Mg": {"Vzz_1e21_V_per_m2": -0.35, "asymmetry": 0.0, "isotope": "25Mg", "quadrupole_coupling_size_MHz": 1.67, "highest_NQR_line_MHz": 0.502}, "In": {"Vzz_1e21_V_per_m2": 1.03, "asymmetry": 0.0, "Vzz_axis": "along c", "isotope": "115In", "quadrupole_coupling_size_MHz": 19.3, "highest_NQR_line_MHz": 3.21}}}, "ground_state": {"method": "r²SCAN", "program": "dft", "energy_above_hull_meV_per_atom": 26, "magnetic_order": "antiferromagnetic", "kind_of_order_is_decided_in_this_method": false}, "notes_on_the_results": {"notes": ["By Löwdin's projections, In's p orbital along the axis of Vzz holds 0.75 electrons, and the two across it 0.88 each on average. These counts move charge from anions to cations, so they compare only between sites with like neighbours, and to about 0.03 electron. In our tests an imbalance of under 0.2 electron followed the gradient poorly.", "At La and Mg, a coarser mesh of k-points may change the gradient by up to a quarter, or by 0.04 × 10²¹ V/m² where it is small.", "The remaining notes are on the crystal's structure and ground state.", "Another structure of this formula, one built by analogy with a form of Pr₂MgIn, in space group Fm-3m, lies 15 meV per atom below the crystal.", "DFT often gives a metal weak moments that the real one lacks, so this one's may not be real."]}, "run_times": {"this_property": ["r²SCAN single point with electric field gradients, 2 runs (8 atoms, spin-polarised): 23 s (720 k-points) and 32 s (1,620 k-points) on 16 vCPUs (AMD EPYC).", "r²SCAN single point (8 atoms, 810 k-points, spin-polarised): 28 s on 16 vCPUs (AMD EPYC).", "Together these used 22 vCPU-minutes."]}}